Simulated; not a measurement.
{"material": "amorphous Al₀.₅Mg₀.₅O₀.₉₁N₀.₂₃ on monolayer WS₂", "family": "amorphous insulators on monolayer channels", "design": {"channel": "WS2", "host": "Mg", "guest": "Al", "share": 0.5, "nitrogen": 0.2}, "what": "one cell of amorphous Al₀.₅Mg₀.₅O₀.₉₁N₀.₂₃", "formula": "Al30Mg30N14O54", "method": "Quenched from the melt with the learned potential PET-MAD, which also gave the vibrations, and relaxed with its cell in r²SCAN (our DFT code). The gap with vibrations is from one snapshot, so its difference from the gap at rest is noisy. A gap is at Γ. It passes over one filled level for every 20 anions, and up to as many empty ones that are spread over fewer than ten atoms. The optical permittivity is from r²SCAN in VASP.", "check_against_measurements": {"summary": "This method failed its check, against 20 barriers for holes by photoemission on MoS₂ and WS₂ of one or more layers. A change of insulator was 1.31 eV off (root mean square), where 0.5 was allowed and predicting no change gives 1.28. The values were 1.0 eV off, and the worst, one each of TiO₂ and ZnO, 2.5 eV. Three changes of channel on silica were 0.95 eV off, against 0.57. Six conduction edges by internal photoemission were from 0.4 eV too low to 1.4 eV too high. These figures are from before hydrogen was tethered to the anions in the melt. The channel's gap, which the barrier for electrons subtracts, is unchecked, as are the density, the permittivity and the bonds.", "properties": {}}, "caveats": ["By our own rule, a cell is partly crystallised if its cations' strongest Bragg peak is over half a perfect crystal's. Glassy ones have 0.15 to 0.4 of it, and some lie between.", "The hybrid's gaps of these glasses can miss those of real films by about 2 eV either way. Silica's is 9.9 eV against a measured 8.9 (Afanas'ev and Stesmans, 2000)."], "quench_ps": 14.7, "partly_crystallised": false, "density_g_cm3": 2.9, "optical_permittivity_zz": 3.079, "gap_ev": {"r2scan": 2.907, "hse06": 3.731, "dielectric_dependent_pbe0": 5.084, "dielectric_dependent_pbe0_with_vibrations": 5.03}, "cations": {"Al": {"anions_around": 4.033, "median_bond_angstrom": 1.806}, "Mg": {"anions_around": 4.5, "median_bond_angstrom": 2.066}}, "largest_force_left_ev_angstrom": 0.058, "structure_from_learned_potential": {"lattice_angstrom": [[11.43, 0.0, 0.0], [0.0, 11.43, 0.0], [0.0, 0.0, 11.43]], "sites_fractional": [["O", 0.9847, 0.7015, 0.2939], ["O", 0.8848, 0.8882, 0.4007], ["O", 0.2862, 0.1277, 0.6786], ["O", 0.7974, 0.6346, 0.7875], ["Al", 0.1371, 0.9767, 0.0852], ["O", 0.3951, 0.7545, 0.0886], ["Mg", 0.9168, 0.445, 0.0477], ["Al", 0.4069, 0.945, 0.4777], ["Al", 0.6371, 0.487, 0.946], ["O", 0.5772, 0.7739, 0.7882], ["Mg", 0.7479, 0.797, 0.5389], ["O", 0.4467, 0.3496, 0.5495], ["Mg", 0.9067, 0.1539, 0.166], ["Al", 0.6576, 0.0374, 0.5353], ["O", 0.6802, 0.1669, 0.9869], ["Al", 0.2217, 0.789, 0.5109], ["O", 0.4268, 0.1701, 0.9364], ["O", 0.8484, 0.4781, 0.1999], ["O", 0.5111, 0.0116, 0.5802], ["Al", 0.9967, 0.1338, 0.7485], ["O", 0.1456, 0.2633, 0.4186], ["Mg", 0.5914, 0.3246, 0.4354], ["O", 0.301, 0.0579, 0.4682], ["Al", 0.8004, 0.2491, 0.9314], ["O", 0.7769, 0.3984, 0.667], ["Mg", 0.38, 0.1271, 0.1112], ["Al", 0.0094, 0.2096, 0.4563], ["Mg", 0.2365, 0.2891, 0.7204], ["Mg", 0.3362, 0.8658, 0.2221], ["N", 0.9759, 0.1153, 0.3342], ["O", 0.7569, 0.2493, 0.2446], ["Al", 0.4641, 0.6816, 0.5614], ["Al", 0.6463, 0.647, 0.7258], ["O", 0.0618, 0.8933, 0.9802], ["O", 0.8835, 0.2981, 0.4349], ["Mg", 0.9957, 0.6698, 0.4565], ["O", 0.3963, 0.5768, 0.6547], ["Al", 0.3457, 0.4758, 0.5381], ["Mg", 0.8559, 0.6485, 0.1965], ["O", 0.9159, 0.6434, 0.0243], ["O", 0.9012, 0.7448, 0.5846], ["N", 0.8459, 0.1882, 0.7846], ["O", 0.6128, 0.0091, 0.8113], ["Al", 0.4844, 0.4767, 0.167], ["O", 0.3003, 0.2431, 0.2131], ["Mg", 0.8583, 0.4433, 0.5281], ["Mg", 0.1372, 0.1889, 0.2576], ["N", 0.5292, 0.3972, 0.0295], ["O", 0.2439, 0.3257, 0.0074], ["Mg", 0.502, 0.3897, 0.7147], ["N", 0.3734, 0.8169, 0.5649], ["Mg", 0.6096, 0.5891, 0.3871], ["O", 0.493, 0.1792, 0.4049], ["Al", 0.2923, 0.6419, 0.0576], ["O", 0.1291, 0.9175, 0.545], ["Al", 0.5708, 0.1445, 0.8744], ["Al", 0.1893, 0.0594, 0.5706], ["Mg", 0.0762, 0.251, 0.9825], ["N", 0.3266, 0.5141, 0.1511], ["O", 0.0913, 0.9097, 0.2249], ["O", 0.2748, 0.4507, 0.3912], ["N", 0.6744, 0.0078, 0.3783], ["N", 0.297, 0.9767, 0.0822], ["O", 0.24, 0.7574, 0.3452], ["Al", 0.1015, 0.5204, 0.5885], ["Al", 0.8009, 0.6965, 0.9366], ["O", 0.5382, 0.6053, 0.2295], ["O", 0.9086, 0.2572, 0.0362], ["Al", 0.1226, 0.412, 0.3714], ["Mg", 0.3374, 0.5972, 0.3122], ["O", 0.046, 0.1385, 0.5946], ["N", 0.245, 0.6292, 0.9024], ["O", 0.5759, 0.5271, 0.8046], ["Mg", 0.3765, 0.3006, 0.3518], ["Mg", 0.786, 0.006, 0.7697], ["O", 0.4465, 0.9363, 0.3294], ["Al", 0.5374, 0.0622, 0.3157], ["Al", 0.3972, 0.3291, 0.9495], ["Al", 0.96, 0.8807, 0.8692], ["N", 0.0168, 0.4942, 0.4553], ["O", 0.9666, 0.9801, 0.7507], ["O", 0.7715, 0.4059, 0.9273], ["O", 0.1644, 0.7007, 0.1207], ["Mg", 0.4185, 0.1657, 0.5617], ["O", 0.0819, 0.1197, 0.1057], ["O", 0.5962, 0.2489, 0.7616], ["Al", 0.7343, 0.2554, 0.6835], ["Mg", 0.1919, 0.4579, 0.8936], ["O", 0.0277, 0.4158, 0.914], ["Al", 0.1137, 0.757, 0.2486], ["Mg", 0.4705, 0.8975, 0.7156], ["O", 0.5427, 0.1141, 0.1726], ["N", 0.1452, 0.6737, 0.5833], ["Mg", 0.8891, 0.4354, 0.7969], ["Mg", 0.0748, 0.7043, 0.9783], ["O", 0.675, 0.6308, 0.0016], ["N", 0.8023, 0.8576, 0.8959], ["O", 0.698, 0.1885, 0.5457], ["O", 0.121, 0.1758, 0.8306], ["N", 0.3522, 0.3889, 0.8132], ["O", 0.1047, 0.3751, 0.2183], ["O", 0.4395, 0.5836, 0.4448], ["O", 0.3661, 0.9198, 0.8497], ["O", 0.8324, 0.9854, 0.1892], ["Al", 0.2432, 0.3789, 0.152], ["Al", 0.7597, 0.8962, 0.3015], ["Al", 0.4075, 0.8881, 0.9983], ["O", 0.5191, 0.3693, 0.2752], ["Mg", 0.2865, 0.0735, 0.85], ["N", 0.5688, 0.8934, 0.0305], ["Mg", 0.6102, 0.2729, 0.1506], ["O", 0.985, 0.5259, 0.6922], ["O", 0.0218, 0.7467, 0.8109], ["N", 0.6266, 0.677, 0.5668], ["O", 0.7655, 0.9544, 0.6078], ["O", 0.716, 0.4504, 0.4116], ["Al", 0.6393, 0.8726, 0.8922], ["Al", 0.8117, 0.3816, 0.3086], ["O", 0.213, 0.4203, 0.6148], ["Mg", 0.954, 0.9165, 0.574], ["Al", 0.9653, 0.9663, 0.2936], ["Mg", 0.1921, 0.7117, 0.7523], ["Al", 0.9335, 0.6682, 0.7114], ["Mg", 0.6709, 0.0219, 0.0922], ["Mg", 0.7936, 0.1509, 0.3818], ["Mg", 0.5864, 0.7331, 0.1259], ["Mg", 0.3952, 0.5643, 0.8213], ["O", 0.7238, 0.7579, 0.2497]]}, "structure_after_r2scan": {"lattice_angstrom": [[11.254, 0.127, -0.181], [0.127, 11.495, -0.062], [-0.181, -0.062, 11.506]], "sites_fractional": [["O", 0.9878, 0.6986, 0.2874], ["O", 0.9018, 0.8918, 0.3977], ["O", 0.2918, 0.1266, 0.6788], ["O", 0.7985, 0.6296, 0.7901], ["Al", 0.1389, 0.9774, 0.0827], ["O", 0.4013, 0.753, 0.085], ["Mg", 0.922, 0.4402, 0.0549], ["Al", 0.405, 0.9424, 0.4742], ["Al", 0.6371, 0.4881, 0.9516], ["O", 0.5784, 0.774, 0.7863], ["Mg", 0.7313, 0.7962, 0.5558], ["O", 0.4436, 0.3498, 0.5476], ["Mg", 0.9088, 0.1585, 0.1665], ["Al", 0.6586, 0.0406, 0.5306], ["O", 0.6832, 0.1662, 0.9866], ["Al", 0.219, 0.7878, 0.5123], ["O", 0.428, 0.1711, 0.9368], ["O", 0.8452, 0.477, 0.202], ["O", 0.5135, 0.0087, 0.5749], ["Al", 0.9971, 0.1311, 0.7476], ["O", 0.1477, 0.2706, 0.4156], ["Mg", 0.595, 0.32, 0.4392], ["O", 0.2957, 0.0557, 0.4671], ["Al", 0.801, 0.2496, 0.9311], ["O", 0.7706, 0.3972, 0.6706], ["Mg", 0.3793, 0.1284, 0.109], ["Al", 0.0156, 0.2124, 0.4571], ["Mg", 0.2366, 0.2891, 0.7164], ["Mg", 0.3361, 0.8638, 0.2171], ["N", 0.984, 0.1196, 0.3332], ["O", 0.7619, 0.2523, 0.2458], ["Al", 0.4597, 0.6787, 0.5639], ["Al", 0.6427, 0.6414, 0.7307], ["O", 0.0643, 0.892, 0.9776], ["O", 0.8839, 0.2963, 0.4421], ["Mg", 0.9863, 0.6734, 0.4503], ["O", 0.3917, 0.577, 0.6553], ["Al", 0.3398, 0.4774, 0.5372], ["Mg", 0.8543, 0.6464, 0.1927], ["O", 0.9213, 0.6421, 0.0254], ["O", 0.8924, 0.7435, 0.5831], ["N", 0.8452, 0.184, 0.7867], ["O", 0.609, 0.0084, 0.8099], ["Al", 0.487, 0.4784, 0.1719], ["O", 0.3012, 0.2452, 0.2138], ["Mg", 0.8543, 0.4428, 0.5355], ["Mg", 0.1419, 0.1882, 0.2592], ["N", 0.5302, 0.4003, 0.0333], ["O", 0.2463, 0.3269, 0.0083], ["Mg", 0.5009, 0.3887, 0.7153], ["N", 0.3738, 0.8175, 0.5637], ["Mg", 0.604, 0.5815, 0.3939], ["O", 0.4916, 0.1774, 0.4045], ["Al", 0.2967, 0.6418, 0.0576], ["O", 0.1293, 0.9166, 0.5529], ["Al", 0.5709, 0.1445, 0.8734], ["Al", 0.1908, 0.0558, 0.5742], ["Mg", 0.0788, 0.2498, 0.9815], ["N", 0.3261, 0.5152, 0.1531], ["O", 0.0964, 0.9112, 0.2211], ["O", 0.2668, 0.4558, 0.3895], ["N", 0.6798, 0.0088, 0.3768], ["N", 0.3003, 0.977, 0.0802], ["O", 0.2389, 0.7584, 0.3487], ["Al", 0.095, 0.5213, 0.5827], ["Al", 0.8033, 0.6965, 0.9375], ["O", 0.5463, 0.6054, 0.2319], ["O", 0.9118, 0.2584, 0.0369], ["Al", 0.1142, 0.4159, 0.3653], ["Mg", 0.3276, 0.5976, 0.3139], ["O", 0.05, 0.1427, 0.5964], ["N", 0.2437, 0.6279, 0.9032], ["O", 0.5732, 0.5266, 0.8096], ["Mg", 0.3758, 0.305, 0.3546], ["Mg", 0.7839, 0.0058, 0.7695], ["O", 0.4458, 0.9364, 0.328], ["Al", 0.5367, 0.0612, 0.3142], ["Al", 0.3987, 0.3298, 0.9503], ["Al", 0.962, 0.8791, 0.8646], ["N", 0.0055, 0.4961, 0.4494], ["O", 0.9684, 0.9783, 0.7483], ["O", 0.7702, 0.405, 0.9282], ["O", 0.172, 0.7086, 0.1211], ["Mg", 0.4178, 0.1634, 0.5586], ["O", 0.0851, 0.1204, 0.1057], ["O", 0.5945, 0.2462, 0.7614], ["Al", 0.733, 0.2545, 0.6856], ["Mg", 0.1898, 0.4572, 0.8939], ["O", 0.0257, 0.4155, 0.9143], ["Al", 0.1138, 0.7592, 0.2468], ["Mg", 0.4679, 0.8997, 0.7136], ["O", 0.5446, 0.1154, 0.1737], ["N", 0.1417, 0.6725, 0.5793], ["Mg", 0.8831, 0.4456, 0.8012], ["Mg", 0.0776, 0.705, 0.9777], ["O", 0.6787, 0.6317, 0.0025], ["N", 0.8041, 0.8553, 0.8911], ["O", 0.6961, 0.19, 0.5467], ["O", 0.1239, 0.1716, 0.8318], ["N", 0.3509, 0.3877, 0.8133], ["O", 0.1003, 0.3796, 0.2116], ["O", 0.4337, 0.5822, 0.4463], ["O", 0.3633, 0.9179, 0.8473], ["O", 0.8363, 0.9889, 0.1911], ["Al", 0.2429, 0.3805, 0.1521], ["Al", 0.7689, 0.8974, 0.3025], ["Al", 0.4088, 0.8871, 0.9962], ["O", 0.5187, 0.3699, 0.2791], ["Mg", 0.2868, 0.0743, 0.8497], ["N", 0.572, 0.8941, 0.0289], ["Mg", 0.6112, 0.273, 0.1531], ["O", 0.9796, 0.5234, 0.6862], ["O", 0.0211, 0.7434, 0.8077], ["N", 0.6236, 0.6667, 0.5723], ["O", 0.7656, 0.9551, 0.6069], ["O", 0.7147, 0.4477, 0.4154], ["Al", 0.6392, 0.8738, 0.8912], ["Al", 0.8145, 0.3845, 0.3137], ["O", 0.2096, 0.4209, 0.6117], ["Mg", 0.9508, 0.9119, 0.5722], ["Al", 0.9739, 0.9722, 0.2919], ["Mg", 0.1898, 0.7101, 0.7508], ["Al", 0.9289, 0.6665, 0.7086], ["Mg", 0.6734, 0.0219, 0.0934], ["Mg", 0.7993, 0.15, 0.3793], ["Mg", 0.5897, 0.7336, 0.1272], ["Mg", 0.3917, 0.5608, 0.8213], ["O", 0.7296, 0.7644, 0.2443]]}, "run_times": ["r²SCAN and HSE06 on the channel in our DFT code, 2 runs (3 to 12 atoms): 22 to 28 s each on 16 vCPUs (AMD EPYC, Intel Xeon).", "melt, quench and vibrations of the glass with PET-MAD, 6 runs (128 atoms): 2,380 to 2,779 s each on 4 vCPUs (AMD EPYC).", "r²SCAN relaxation of the glass in our DFT code, 6 runs (128 atoms): 133 to 356 s each on 16 vCPUs (AMD EPYC).", "levels of the glass in our DFT code, once with HSE06 and twice with dielectric-dependent PBE0, 6 runs (128 atoms): 205 to 365 s each on 16 vCPUs (AMD EPYC, Intel Xeon).", "melt and quench of the film with PET-MAD, 16 runs (157 atoms): 1,321 to 4,149 s each on 4 vCPUs (AMD EPYC, Intel Xeon).", "relaxation of the sheet on the film with PET-MAD and D3, 16 runs (193 atoms): 454 to 934 s each on 4 vCPUs (AMD EPYC, Intel Xeon).", "r²SCAN+rVV10 relaxation of the stack in our DFT code, 16 runs (193 atoms): 60 to 250 s each on 16 vCPUs (AMD EPYC, Intel Xeon)."]}